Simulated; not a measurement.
{"formula": "Cs2HfF6", "space_group": "P-3m1", "property": "point defect", "of": {"defect": "Sc on Hf's site"}, "method": {"name": "DD-RSH-CAM supercell at one k-point, with the atoms held where r²SCAN left them after a search in PBEsol, and corrected for its size", "program": "VASP 6.6.1, with our DFT code for the band gap and the permittivities, and pydefect 0.10.1 for the correction", "known_error": "Four deep acceptors' levels were 0.4 to 1.2 eV deeper than measured."}, "notes": ["Charges from +1 to −1 were calculated, in a supercell of 54 atoms whose images lie 10.0 Å apart. There, at one mean-value k-point, away from Γ, VASP relaxed ten defect structures with PBEsol, and then, with r²SCAN, the best at each charge that the defect held. A relaxation stops, often at its first step in the second functional, once it is predicted to gain under 4 meV more in the first or 8 meV in the second, and that gain is counted. One that runs out of steps may have up to 50 meV left. The size correction (after Kumagai and Oba) uses a static permittivity of 7.2 to 7.5 by axis.", "Where Sc has a partly filled d or f shell, its levels are less sure, since its structures and spins come from semilocal functionals, and a hybrid too can misplace such a shell.", "Only the nearest neighbours are listed, so longer bonds may be left out.", "The remaining notes are on the crystal's structure and ground state.", "The gap of a halide in r²SCAN is typically 25 to 35% too narrow, by our tests."], "caution": "The crystal's structure or ground state is in some doubt; see the notes after the results.", "structure": {"cell": {"a": 6.382, "c": 4.982}, "sites": [["Cs", "2d", "1/3", "2/3", 0.3033], ["Hf", "1a", 0, 0, 0], ["F", "6i", 0.1514, 0.8486, 0.7778]], "relaxed_in": "r²SCAN", "starting_structure": "a measured one from the Crystallography Open Database"}, "values": {"host_band_gap_eV": 13.51, "stable_charges": [0, -1], "further_charges_may_be_stable": true, "transition_levels": [{"charges": "0/-1", "above_valence_band_eV": 4.78, "below_conduction_band_eV": 8.73}]}, "ground_state": {"method": "r²SCAN", "program": "our DFT code", "energy_above_hull_meV_per_atom": 0, "magnetic_order": "none"}, "notes_on_the_results": {"notes": ["VASP then ran DD-RSH-CAM on three of the defect's structures and on the perfect cell, with the atoms held. Those are the states that were stable in r²SCAN or might become so, with any other spin that lay lowest in PBEsol but that neither of the two could hold, and the hybrid hasn't tested any other charge. The valence-band top is the perfect cell's highest level, moved by r²SCAN's step from its k-point to the true top, and the gap of 13.5 eV is DD-RSH-CAM's by our DFT code. These values leave out spin–orbit coupling, which narrows the ground state's gap by 0.06 eV. DD-RSH-CAM's share of exact exchange falls from 100% at short range to 45% at long range, which is the inverse of the crystal's electronic permittivity, and is half way between at 0.3 Å. Where a band edge is made of d levels whose shell isn't full, DD-RSH-CAM's gap can be far too wide: by 1 to 3 eV in the monoxides from MnO to NiO (Liu et al., 2020, J. Phys.: Condens. Matter 32, 015502). In our tests it is 0.7 eV too wide in TiO₂, whose shell is empty, and in LiCoO₂, whose cobalt has no moment, it is 6.5 eV where HSE06 gives 4.2.", "As the Fermi level rises through the gap, the defect's charge goes from 0 to −1. (0/−1) lies 4.78 eV above the valence-band top and 8.73 eV below the conduction-band bottom. No positive state was found to be stable in the gap (but no starting structure put a second hole into the first one's distortion).", "Counting from the valence-band top, the study from r²SCAN's energies, in HSE06's gap of 9.6 eV, has (0/−1) at 3.51 eV. That puts (0/−1) 6.07 eV below HSE06's conduction-band bottom. That study's energy at a charge of 0 isn't plain r²SCAN's, whose self-interaction tends to spread a carrier. The trapped hole's energy is taken from its orbital, as calculated in the same structure without that carrier.", "At a charge of −1, it has 6 F at 2.04 Å, where Hf had 6 F at 2.01 Å. At a charge of 0, with one unpaired electron and 97% of the atoms' spin on two F, it has 6 F at 1.95 to 2.16 Å, where Hf had 6 F at 2.01 Å, and lies 0.3 Å off the site.", "With self-interaction taken out, the study in r²SCAN traps a hole 3.51 eV from the valence-band top, at a charge of 0. Methods can differ by half an eV or more on such a carrier, even on one structure.", "The remaining notes are on the crystal's structure and ground state.", "Learned potentials relaxed some other structures of this formula and put them higher, and DFT didn't calculate them, so one may still be lower."]}, "run_times": {"this_property": ["Our DFT code, r²SCAN DFPT permittivity and Born charges with their ground state (9 atoms, 60 k-points, further k-points of its own for the field's response): 18 s on 4 vCPUs (AMD EPYC).", "Our DFT code, RPA@r²SCAN dielectric matrix at one q-point with its ground state (9 atoms, 9 k-points, 733 empty bands, 150 eV screening cutoff): 8 s on 16 vCPUs (AMD EPYC).", "Our DFT code, DD-RSH-CAM single point (9 atoms, 36 k-points): 13 s on 16 vCPUs (AMD EPYC).", "Our DFT code, DD-RSH-CAM's screened stand-in single point with band energies (9 atoms, 36 k-points, bands at 2 k-points): 55 s on 16 vCPUs (Intel Xeon).", "Our DFT code, r²SCAN single point (9 atoms, 60 k-points): 3 s on 4 vCPUs (Intel Xeon Platinum 8488C).", "Our DFT code, HSE06 single point with band energies (9 atoms, 36 k-points, bands at 2 k-points): 36 s on 16 vCPUs (Intel Xeon).", "Our DFT code, r²SCAN single point with band energies (9 atoms, 150 k-points, bands at 4 k-points): 8 s on 4 vCPUs (Intel Xeon 6975P-C).", "Our DFT code, r²SCAN DFPT Γ-point phonons, permittivity and Born charges with their ground state (9 atoms, 60 k-points, further k-points of its own for the field's response): 32 s on 4 vCPUs (AMD EPYC).", "pydefect, finite-size charge corrections, 16 runs: 2 to 3 s each on 4 vCPUs, summing to 40 s.", "Its runs, timed or not, include those on the perfect crystal, and the semilocal search for the defect's structures."]}}